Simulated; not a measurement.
{"property": "core-level binding energies and their shifts (XPS)", "surface": "AlN(0001), with NH₂ on three in four of the top Al atoms and NH₃ on the rest", "species": "XeF2 (xenon difluoride), after a reaction on the surface. It is split into Xe (with no bond to the surface), F (with no bond to the surface) and F (bonded to the surface's Al). Within the adsorbate 2 Xe–F bonds opened. Within the slab 1 Al–N and 2 N–H bonds opened and 1 N–N and 2 N–H bonds formed.", "structure_from": "r²SCAN+rVV10 in our DFT code relaxed it, after a search with a learned potential. That search was for the whole adsorbate and met this product on the way, so other products may lie lower, and the barrier to it wasn't calculated. In that functional it lies at -4.42 eV from the clean slab and the free adsorbate.", "series": ["Core levels of the products of the adsorption of fluorinating gases on AlN(0001), with NH₂ on three in four of the top Al atoms and NH₃ on the rest, changing the gas", "Core levels of the products of the adsorption of XeF2 on NHx-ended nitrides, changing the nitride"], "slab": "The slab was cut from the bulk crystal, with 4 bilayers, and H on three in four of the back's N atoms, which fills its bands. The lowest 2 bilayers and those H are held. The best arrangements from annealing with the learned potential PET-MAD-S were at most 0.01 eV lower in DFT. Here its cell has 60 N, 48 Al, 36 H, Xe and 2 F in all, on 1.00 nm², which makes 1.00 of the added species per nm². The slab is undoped, so the field of the crystal's spontaneous polarisation isn't screened by carriers. Its lowest empty level lies at its back, which narrows its gap and can take an adsorbate's electron.", "definition": "A binding energy is the energy that takes one electron out of that atom's core shell, with the other electrons relaxed and the nuclei held, as in the main line of an X-ray photoelectron spectrum (XPS). It counts from the clean face's vacuum level, with the substrate's own lines held where they are on the clean face, as spectra are aligned in practice. A measured spectrum counts from the sample's Fermi level, and so lies several eV lower, so it's the distances between the lines here, the substrate's included, that compare with one. A shift is this line less the other, so that a positive one is a higher binding energy. Its initial-state part is the change in the depth of the shell's Kohn–Sham level without a hole, and its final-state part is the rest, which is negative where the hole is better screened. Satellites, multiplets and vibrations are left out.", "method": "Plane-wave PAW DFT in VASP 6.6.1, in r²SCAN, HSE06 and PBEsol, all on that one structure, with a cutoff of 450 eV, real-space projectors, Gaussian smearing of 0.05 eV, the Γ point, and the Coulomb kernel cut off across the vacuum. The PAW files are N_GW, Al_GW, H, Xe_GW and F. Each energy is the difference of two self-consistent total energies, with and without the hole (ΔSCF). The hole is spherical and has no spin, and the rest of the core is frozen. The runs have no spin. The electron leaves the slab. Our own classical correction turns the thin slab, with a hole in every cell, into a thick solid with one hole. It treats the hole as a charge in a layered dielectric (after Komsa and Pasquarello, Phys. Rev. Lett. 110, 095505, 2013), whose permittivity is the slab's own answer to a field in r²SCAN. With a hole the bands' fillings are held, with few or no empty bands, so VASP's warnings of too few bands and of their order are expected. The energy is minimised until a step gains under 3 meV, or for at most 16 steps (twice, if those still gain over 30), in PBEsol from the ground state's orbitals, and then in each other functional from the last one's. That aims at the state which grows out of the ground state, though where the hole pulls an empty level down, electrons can drift into it. Charges are Bader's, from critic2, and count the hole's own. They're only a rough guide to a shift, since a hole makes its atom's basin swell, and the border between two atoms of one element moves easily. So a species' gain of Bader electrons overstates what the hole draws from the slab, most of all where its atom is bonded to the surface. A bond here is a distance within about 0.4 Å of the sum of two covalent radii.", "scale": "The calculation gives only differences, so each functional is made to match one measured line of each element, which no shift depends on: F 1s at 694.31 eV in HF gas (as given by Beach, 1985); Xe 3d5/2 at 676.7 eV in Xe gas (as given by Schippers et al., 2014); Al 2p3/2 at 72.7 eV from the Fermi level in aluminium (as given by Preobrajenski et al., 2021), with HSE06 made to match r²SCAN on AlCl3 gas instead; N 1s at 405.52 eV in NH3 gas (as given by Jana and Herbert, 2023). ", "known_errors": "Our lab check was on OH, water and small molecules on oxides, half of them on TiO₂. r²SCAN missed 14 measured shifts between two lines of one element in one sample by 0.30 eV on average, or 11% of their mean size (HSE06 by 0.31 eV and PBEsol by 0.29 eV), and by 1.1 at most, and had the right sign in 14 of the 14 of 0.2 eV or more. It missed 4 distances between lines of unlike elements by 0.34 eV on average, or 0.16% (HSE06 by 0.26 eV and PBEsol by 0.53 eV), and by 0.5 at most. That met our own marks. It had no case like this one, with such a species on this sort of substrate, so these values' errors may be larger. The scale of Al is set in a metallic crystal, and carries over to other materials less well. On such scales r²SCAN's binding energies of gases were off from measurements by -0.1 to +0.1 eV for Sn, -1.2 to -0.3 eV for Ti, -1.1 to -0.3 eV for Cr, +0.3 to +0.4 eV for Fe and +0.2 to +0.9 eV for Co (at most 0.3%), and no other element was tested. A distance between such a line and another element's has that error too, and shifts between like compounds should be surer. On the molecules by which we chose the PAW files, r²SCAN's shifts differed on average from those of all-electron PySCF, whose whole core relaxes, by 0.03 eV for F (3%; 8 molecules; 0.01 eV in the final-state part alone), 0.04 eV for Xe (1%; 2 molecules; 0.05 eV in the final-state part alone), 0.15 eV for Al (6%; 6 molecules; 0.09 eV in the final-state part alone) and 0.04 eV for N (1%; 8 molecules; 0.02 eV in the final-state part alone). In tests on a few insulators and semiconductors, a line moved by 0.03 eV on average and 0.16 at most with the holes twice as far apart, at the same coverage (21 holes, in PBEsol); by 0.03 eV on average and 0.10 at most with a thicker slab (9 holes, in PBEsol); by 0.01 eV on average and 0.08 at most with a finer k-mesh (15 holes, in PBEsol); by 0.03 eV on average and 0.13 at most with a cutoff of 600 eV and exact projectors (9 holes, in r²SCAN). Between our thin slabs of one compound, the distance of the substrate's own lines from each other varies by up to about 0.4 eV (0.7 in SrTiO₃). No shift of a surface species from a free molecule was checked against measurements, and such a one also has the error of the face's vacuum level. The lines are for this coverage, and include the field of the species in the other cells. In three PBEsol tests outside metals, a quarter of the coverage moved a line by 0.14 to 0.37 eV, or 14 to 27% of the species' change to the vacuum level. A line also depends on its structure: bonds 0.02 Å shorter moved one molecule's Hf 4f by 0.22 eV.", "substrate": {"about": "Its own lines are of a hole on one atom near the clean slab's middle, which is only 6 Å under its outermost atoms, moved by their initial-state shifts to the mean of that element's atoms there.", "doubt": "This polar slab has a field of its own, which tilted the inner levels by about 0.38 eV a bilayer in a PBEsol test of one ending. That lowers the top's lines against the substrate's own by roughly 0.55 eV, which isn't taken out, and can be most of a shift.", "binding_energy_eV": {"Al 2p3/2": {"r²SCAN": 77.44, "HSE06": 77.35, "PBEsol": 77.28}, "N 1s": {"r²SCAN": 400.7, "HSE06": 400.76, "PBEsol": 400.84}}, "standard_deviation_of_those_atoms'_levels_in_r²SCAN_eV": {"Al": 0.2, "N": 0.01}, "electronic_permittivity_in_the_slab's_middle_in_r²SCAN": 4.3, "change_of_the_vacuum_level_from_the_clean_face's_in_r²SCAN_eV": 1.15}, "lines": [{"line": "F 1s", "atom": "F1", "which_is": "F, bonded to Al of the surface", "atoms_like_it_with_itself": 1, "bond_lengths_ang": {"surface Al": [1.71]}, "hydrogen_bonds": ["accepted from N, 2.01 Å from the H"], "height_over_the_clean_face's_outermost_heavy_atom_ang": -0.2, "binding_energy_eV": {"r²SCAN": 688.81, "HSE06": 688.66, "PBEsol": 688.78}, "shifts": [{"from": "free XeF2's F bonded to Xe", "eV": {"r²SCAN": -2.54, "HSE06": -2.56, "PBEsol": -2.68}, "initial-state_part_in_r²SCAN_eV": -1.89, "final-state_part_in_r²SCAN_eV": -0.65}], "in_r²SCAN": {"bader_charge_without_and_with_the_hole_e": [-0.88, -0.05], "species'_gain_of_bader_electrons_with_the_hole": 0.13, "correction_for_the_hole's_images_already_included_eV": 3.34}}, {"line": "Xe 3d5/2", "atom": "Xe2", "which_is": "Xe (which has no bond to the surface)", "atoms_like_it_with_itself": 1, "height_over_the_clean_face's_outermost_heavy_atom_ang": 3.2, "binding_energy_eV": {"r²SCAN": 674.65, "HSE06": 674.61, "PBEsol": 674.65}, "shifts": [{"from": "free XeF2's Xe bonded to 2 F", "eV": {"r²SCAN": -4.97, "HSE06": -5.22, "PBEsol": -4.83}, "initial-state_part_in_r²SCAN_eV": -4.11, "final-state_part_in_r²SCAN_eV": -0.86}], "in_r²SCAN": {"bader_charge_without_and_with_the_hole_e": [0.01, 0.97], "species'_gain_of_bader_electrons_with_the_hole": 0.06, "correction_for_the_hole's_images_already_included_eV": 4.03}}, {"line": "F 1s", "atom": "F3", "which_is": "F (which has no bond to the surface)", "atoms_like_it_with_itself": 1, "hydrogen_bonds": ["accepted from N, 1.78 Å from the H", "accepted from N, 1.54 Å from the H", "accepted from N, 1.49 Å from the H"], "height_over_the_clean_face's_outermost_heavy_atom_ang": 1.8, "binding_energy_eV": {"r²SCAN": 686.17, "HSE06": 686.01, "PBEsol": 686.35}, "shifts": [{"from": "free XeF2's F bonded to Xe", "eV": {"r²SCAN": -5.18, "HSE06": -5.21, "PBEsol": -5.12}, "initial-state_part_in_r²SCAN_eV": -4.4, "final-state_part_in_r²SCAN_eV": -0.78}], "in_r²SCAN": {"bader_charge_without_and_with_the_hole_e": [-0.81, -0.01], "species'_gain_of_bader_electrons_with_the_hole": 0.19, "correction_for_the_hole's_images_already_included_eV": 3.64}}, {"line": "Al 2p3/2", "atom": "Al4", "which_is": "surface Al bonded to 3 N, and to F of the species", "atoms_like_it_with_itself": 1, "bond_lengths_ang": {"N": [1.87, 1.87, 1.89], "species F": [1.71]}, "height_over_the_clean_face's_outermost_heavy_atom_ang": -1.9, "binding_energy_eV": {"r²SCAN": 77.36, "HSE06": 77.29, "PBEsol": 77.2}, "shifts": [{"from": "the substrate's own line", "eV": {"r²SCAN": -0.07, "HSE06": -0.06, "PBEsol": -0.08}, "initial-state_part_in_r²SCAN_eV": -0.36, "final-state_part_in_r²SCAN_eV": 0.29}], "in_r²SCAN": {"bader_charge_without_and_with_the_hole_e": [2.43, 2.78], "correction_for_the_hole's_images_already_included_eV": 3.19}}, {"line": "N 1s", "atom": "N5", "which_is": "surface N bonded to 2 H and N", "atoms_like_it_with_itself": 1, "bond_lengths_ang": {"H": [1.01, 1.02], "N": [1.44]}, "hydrogen_bonds": ["accepted from N, 2.29 Å from the H", "accepted from N, 1.88 Å from the H"], "height_over_the_clean_face's_outermost_heavy_atom_ang": 1.1, "binding_energy_eV": {"r²SCAN": 403.52, "HSE06": 403.51, "PBEsol": 403.57}, "shifts": [{"from": "the substrate's own line", "eV": {"r²SCAN": 2.82, "HSE06": 2.75, "PBEsol": 2.73}, "initial-state_part_in_r²SCAN_eV": 1.43, "final-state_part_in_r²SCAN_eV": 1.39}], "in_r²SCAN": {"bader_charge_without_and_with_the_hole_e": [-0.81, -0.96], "correction_for_the_hole's_images_already_included_eV": 3.52}}, {"line": "N 1s", "atom": "N6", "which_is": "surface N bonded to 3 H and Al", "atoms_like_it_with_itself": 1, "bond_lengths_ang": {"H": [1.02, 1.05, 1.06], "Al": [1.91]}, "hydrogen_bonds": ["donated to F, 1.54 Å from the H", "donated to N, 2.03 Å from the H", "donated to N, 2.29 Å from the H", "donated to N, 1.79 Å from the H"], "height_over_the_clean_face's_outermost_heavy_atom_ang": 0.0, "binding_energy_eV": {"r²SCAN": 402.6, "HSE06": 402.61, "PBEsol": 402.53}, "shifts": [{"from": "the substrate's own line", "eV": {"r²SCAN": 1.9, "HSE06": 1.85, "PBEsol": 1.69}, "initial-state_part_in_r²SCAN_eV": 0.74, "final-state_part_in_r²SCAN_eV": 1.16}], "in_r²SCAN": {"bader_charge_without_and_with_the_hole_e": [-1.58, -1.45], "correction_for_the_hole's_images_already_included_eV": 3.38}}, {"line": "N 1s", "atom": "N7", "which_is": "surface N bonded to 3 H and Al", "atoms_like_it_with_itself": 1, "bond_lengths_ang": {"H": [1.02, 1.02, 1.04], "Al": [1.96]}, "hydrogen_bonds": ["donated to F, 2.01 Å from the H", "donated to N, 2.14 Å from the H", "donated to N, 2.01 Å from the H"], "height_over_the_clean_face's_outermost_heavy_atom_ang": 0.0, "binding_energy_eV": {"r²SCAN": 404.08, "HSE06": 404.1, "PBEsol": 403.94}, "shifts": [{"from": "the substrate's own line", "eV": {"r²SCAN": 3.37, "HSE06": 3.34, "PBEsol": 3.1}, "initial-state_part_in_r²SCAN_eV": 2.04, "final-state_part_in_r²SCAN_eV": 1.33}], "in_r²SCAN": {"bader_charge_without_and_with_the_hole_e": [-1.5, -1.45], "correction_for_the_hole's_images_already_included_eV": 3.36}}, {"line": "N 1s", "atom": "N8", "which_is": "surface N bonded to H, N and Al", "atoms_like_it_with_itself": 1, "bond_lengths_ang": {"H": [1.01], "N": [1.44], "Al": [1.85]}, "hydrogen_bonds": ["accepted from N, 1.79 Å from the H", "donated to N, 2.13 Å from the H", "accepted from N, 2.36 Å from the H"], "height_over_the_clean_face's_outermost_heavy_atom_ang": 0.0, "binding_energy_eV": {"r²SCAN": 402.12, "HSE06": 402.1, "PBEsol": 402.24}, "shifts": [{"from": "the substrate's own line", "eV": {"r²SCAN": 1.42, "HSE06": 1.34, "PBEsol": 1.4}, "initial-state_part_in_r²SCAN_eV": 0.6, "final-state_part_in_r²SCAN_eV": 0.82}], "in_r²SCAN": {"bader_charge_without_and_with_the_hole_e": [-1.17, -1.05], "correction_for_the_hole's_images_already_included_eV": 3.39}}], "agreement_of_the_functionals": {"shifts_whose_sign_they_agree_on": 7, "shifts_whose_sign_they_disagree_on": 0, "other_shifts_within_0.1_eV_of_zero_in_one_or_more": 1, "their_mean_span": "0.16 eV, or 6% of the shifts' mean size"}, "clean_face's_top_atoms'_binding_energies_in_r²SCAN_eV": ["N bonded to 2 H and Al, 0.0 Å deep: 401.50", "Al bonded to 4 N, 1.8 Å deep: 77.08", "N bonded to 3 H and Al, 0.0 Å deep: 403.39", "N bonded to 4 Al, 2.5 Å deep: 400.50"], "structure": {"about": "In Å, with z along the outward normal. The atoms with lines are numbered, and the rest of the species and the slab's nearest atoms follow.", "cell_ang": [[10.752, 0.0, 0.0], [-5.376, 9.311, 0.0], [0.0, 0.0, 25.0]], "atoms": ["F1 0.00 0.00 0.00", "Xe2 -0.31 0.99 3.45", "F3 -0.90 4.91 2.04", "Al4 0.11 0.04 -1.71", "N5 2.10 -1.48 1.30", "N6 -2.64 4.95 0.21", "N7 -2.46 -1.53 0.21", "N8 3.02 -1.54 0.20", "H 2.59 -1.75 2.15", "H 3.93 -1.19 0.49", "H 1.72 -0.55 1.42", "H -1.57 -1.13 0.52", "H -3.60 4.94 0.55", "H -3.24 -1.03 0.65", "H -2.50 -2.52 0.50", "H -2.43 5.98 0.25", "H -1.98 4.63 0.97", "H -0.33 5.78 0.98", "H -0.19 3.73 0.92", "Al 2.78 -1.49 -1.63", "N -0.78 1.59 -2.28", "N 1.90 0.05 -2.26", "H 0.71 -2.59 0.72", "N -0.78 -1.52 -2.28", "Al -2.57 4.70 -1.68", "Al -2.56 -1.51 -1.75", "H 0.07 2.15 0.60", "H 2.90 0.77 0.67", "H -2.10 0.99 0.71", "H -2.23 2.55 0.56", "H -0.77 -3.29 0.69", "H 1.21 5.93 0.48"]}, "run_times": ["the ground state of a slab in VASP, in PBEsol and then r²SCAN and then HSE06, with its answer to a field (147 atoms): 818 s on 16 vCPUs (AMD EPYC).", "a core hole of a slab in VASP, in PBEsol and then r²SCAN and then HSE06, 8 runs (147 atoms): 562 to 921 s each on 16 vCPUs (AMD EPYC, Intel Xeon)."]}